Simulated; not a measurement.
{"formula": "Ba2IrO4", "space_group": "I4_1/acd", "property": "surface energy and work function", "of": {"face": "(1 0 1)", "termination": "O, with BaO at 0.84 Å and Ir at 1.25 Å beneath it as cut"}, "method": {"name": "r²SCAN on a slab", "program": "dft", "known_error": "In our r²SCAN tests on four faces of Fe and Ni, work functions were 0.25 to 1.0 eV too low, and Fe's mean surface energy matched measurement; other magnets' are untested."}, "notes": ["The slab was started in the crystal's magnetic order, and no other was tried at the face.", "The surface stress is rough: in our test on one face of a metal, it went from 0.8 to 1.9 N/m with the mesh and the thickness.", "The moments are sizes, for each element's outermost atoms, however deep those lie. Each is within a sphere whose radius is about 0.4 of its atom's shortest bond, so a change in that bond at the face changes the value by that alone.", "The cut isn't flat, but goes round some atoms.", "The cut breaks 23.1 Ba–O (2.70 to 2.95 Å) and 5.1 Ir–O (2.01 Å) bonds per nm², for the two new faces together.", "The slab is bare and stoichiometric. A learned potential (PET-OMat) chose its cut and starting positions, from which r²SCAN relaxed it. A reconstruction may have been missed, and no other thickness was tried.", "The values leave out spin–orbit coupling.", "The remaining notes are on the crystal's structure and ground state.", "Without a U, r²SCAN can turn an insulating oxide or halide with moments into a metal.", "The magnetic orders were compared without spin–orbit coupling, which is strong on Ir, and can change which is lowest.", "r²SCAN can give a metal moments that are too large, or that the real one lacks, and can choose the wrong order."], "caution": "The crystal's structure or ground state is in some doubt; see the notes after the results.", "values": {"surface_energy_J_per_m2": 0.81, "work_function_eV": 3.66, "tensile_surface_stress_averaged_over_directions_N_per_m": 0.0, "outer_atoms_move_out_from_slab_middle_A": {"O": 0.06}, "moment_within_spheres_of_topmost_atoms_μB": {"Ir": 1.06}, "their_moment_within_spheres_in_the_crystal_μB": {"Ir": 0.45}}, "structure": {"origin_choice": 2, "cell": {"a": 5.668, "c": 26.893}, "sites": [["Ba", "16d", 0, 0.25, 0.052], ["Ir", "8a", 0, 0.25, 0.375], ["O", "16d", 0, 0.25, 0.2983], ["O", "16f", 0.226, 0.476, 0.125]], "relaxed_in": "r²SCAN", "starting_structure": "a guess, made by putting other elements into another crystal's structure, and relaxing or resizing it with learned potentials", "slab": {"atoms": 56, "thickness_A": 11.1, "surface_cell": {"a": 5.67, "b": 14.03, "gamma": 101.7}}}, "ground_state": {"method": "r²SCAN", "program": "dft", "energy_above_hull_meV_per_atom": 12, "magnetic_order": "ferromagnetic", "kind_of_order_is_decided_in_this_method": false}, "notes_on_the_results": {"notes": ["The slab has a gap of 0.13 eV, at whose middle the Fermi level is taken.", "The remaining notes are on the crystal's structure and ground state.", "The magnetic order is undecided, since the lowest states are too close to rank with confidence.", "Spin–orbit coupling takes the ground state's largest spin moment from 0.46 to 0.29 μB."]}, "run_times": {"this_property": ["The learned potential PET-OMat, first guess at the structure, which DFT may not use (28 atoms): 8 s on 4 vCPUs (Intel Xeon).", "The learned potential PET-OMat, screening and relaxations of candidate slabs, 4 runs: from 67 s (at most 96 atoms, 1 face) to 4.5 min (at most 160 atoms, 6 faces) on 16 vCPUs (AMD EPYC), summing to 11 min.", "r²SCAN relaxation in a fixed cell, 4 runs (spin-polarised, cell with vacuum): from 38 s (28 atoms, 49 k-points, 5 steps) to 6.7 min (84 atoms, 21 k-points, 7 steps) on 16 vCPUs (AMD EPYC), summing to 12 min.", "r²SCAN single point, 6 runs (spin-polarised): from 61 s (28 atoms, 100 k-points, cell with vacuum) to 9.0 min (84 atoms, 40 k-points, cell with vacuum) on 16 vCPUs (AMD EPYC), summing to 23 min.", "r²SCAN single point with band energies (56 atoms, 40 k-points, bands at 22 k-points, spin-polarised, cell with vacuum): 4.7 min on 16 vCPUs (AMD EPYC).", "Together these used 14 vCPU-hours.", "These runs were for 3 cuts of its faces together."]}}